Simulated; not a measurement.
{"formula": "SrCaGa4O8", "space_group": "Imm2", "property": "Seebeck coefficient against doping and temperature", "of": {"carriers": "electrons"}, "method": {"name": "Boltzmann equation at a constant relaxation time, on HSE06's bands with spin–orbit coupling, as our own script fitted them to its levels and r²SCAN's", "program": "The DFT code and BoltzTraP2 26.3.1", "known_error": "In our only tests with gaps over 1 eV in r²SCAN, on three oxides and TiCoSb, whose gaps reach 2.2 eV, it fell short of all 14 measured coefficients, typically by a third."}, "notes": ["BoltzTraP2 interpolated the bands from 115 k-points that symmetry leaves distinct, and misses further points near the edges by about 1 meV.", "Each mass is that of one parabolic band with as many electrons and the same conductivity or Seebeck coefficient.", "The values without an axis are for grains of all orientations side by side.", "While one sign of carrier conducts, the coefficient depends on how the relaxation time changes with energy, and not on its length. The second set of values has scattering in proportion to the density of states, which in doped crystals missed measurements by more, nearly always falling short, and sometimes had the wrong sign.", "The highest power factor is sought among the dopings of 10¹⁷ to 10²¹ per cm³ that give the coefficient the carriers' own sign, and leave the Fermi level within 0.5 eV of the gap.", "Doping only moves the Fermi level in the static crystal's bands, which is crude at 10²¹ per cm³. Phonon drag and polarons are left out, and whether the crystal can be so doped or so heated isn't calculated.", "The remaining notes are on the crystal's structure and ground state.", "The gap in r²SCAN is typically 20 to 30% too narrow, by our tests."], "caution": "Some of these results are doubtful; see the notes after them.", "values": {"net_doping_per_cm3": [1e+18, 1e+19, 1e+20, 1e+21], "seebeck_coefficient_microvolt_per_K": {"300 K": [-365, -178, -52, null], "600 K": [-455, -261, -98, null], "900 K": [-509, -313, -136, null]}, "seebeck_coefficient_with_scattering_by_density_of_states_microvolt_per_K": {"300 K": [-316, -138, -32, null], "600 K": [-406, -215, -65, null], "900 K": [-458, -264, -95, null]}, "seebeck_coefficient_by_axis_microvolt_per_K": {"a": {"300 K": [-365, -178, -52, null], "600 K": [-455, -261, -98, null], "900 K": [-508, -312, -136, null]}, "b": {"300 K": [-365, -178, -52, null], "600 K": [-455, -261, -98, null], "900 K": [-509, -313, -136, null]}, "c": {"300 K": [-365, -178, -52, null], "600 K": [-455, -261, -98, null], "900 K": [-509, -313, -136, null]}}, "conductivity_over_relaxation_time_1e18_per_ohm_m_s": {"300 K": [0.076, 0.75, 7.1, null], "600 K": [0.073, 0.73, 7.0, null], "900 K": [0.071, 0.71, 6.8, null]}, "conductivity_over_relaxation_time_by_axis_1e18_per_ohm_m_s": {"a": {"300 K": [0.067, 0.66, 6.2, null], "600 K": [0.065, 0.64, 6.1, null], "900 K": [0.063, 0.63, 6.0, null]}, "b": {"300 K": [0.079, 0.79, 7.4, null], "600 K": [0.077, 0.77, 7.3, null], "900 K": [0.075, 0.75, 7.2, null]}, "c": {"300 K": [0.081, 0.8, 7.5, null], "600 K": [0.078, 0.78, 7.4, null], "900 K": [0.076, 0.76, 7.3, null]}}, "fermi_level_above_the_conduction_band_bottom_eV": {"300 K": [-0.04, 0.03, 0.2, null], "600 K": [-0.14, -0.01, 0.19, null], "900 K": [-0.26, -0.08, 0.17, null]}, "conductivity_mass_in_electron_masses": {"300 K": [0.37, 0.38, 0.4, null], "600 K": [0.38, 0.39, 0.4, null], "900 K": [0.4, 0.4, 0.41, null]}, "seebeck_mass_in_electron_masses": {"300 K": [0.37, 0.37, 0.38, null], "600 K": [0.37, 0.37, 0.38, null], "900 K": [0.38, 0.38, 0.38, null]}, "highest_power_factor_over_relaxation_time_1e10_W_per_m_K2_s": {"300 K": 2.5, "600 K": 7.0, "900 K": 13}, "doping_at_that_power_factor_per_cm3": {"300 K": 2e+19, "600 K": 6e+19, "900 K": 1e+20}, "seebeck_coefficient_at_that_power_factor_microvolt_per_K": {"300 K": -130, "600 K": -132, "900 K": -134}, "gap_of_these_bands_eV": 4.75}, "structure": {"cell": {"a": 8.07, "b": 9.107, "c": 5.145}, "sites": [["Sr", "2a", 0, 0, 0], ["Ca", "2b", 0, 0.5, 0.4374], ["Ga", "8e", 0.2124, 0.333, 0.9683], ["O", "4c", 0.1871, 0, 0.5943], ["O", "4d", 0, 0.3252, 0.0955], ["O", "8e", 0.2104, 0.3398, 0.6103]], "relaxed_in": "r²SCAN", "starting_structure": "a calculated one, made by putting other elements into a structure from the Materials Project or the Crystallography Open Database and relaxing it with the learned potential PET-OMat"}, "ground_state": {"method": "r²SCAN", "program": "dft", "energy_above_hull_meV_per_atom": 12, "magnetic_order": "none"}, "notes_on_the_results": {"notes": ["The bands are r²SCAN's, corrected by a fit to HSE06's own levels at 40 k-points. Near the edges the fit misses a point that is left out of it by about 3 meV, on average.", "The bands have a gap of 4.75 eV, against a gap of 3.67 eV in r²SCAN with spin–orbit coupling.", "Within 0.3 eV of their bottom, the conduction bands have minima at Γ (one valley).", "A null Seebeck coefficient at one doping is where the Fermi level would lie over 0.5 eV beyond the gap, which wasn't calculated."]}, "run_times": {"this_property": ["r²SCAN+SOC single point with band energies, 4 runs (14 atoms, 45 k-points): from 10 s (bands at 10 k-points) to 60 s (bands at 69 k-points) on 16 vCPUs, summing to 2.1 min.", "Gaussian-process model of a hybrid's correction to the bands, 3 runs: 1 to 2 s each on 4 vCPUs (Intel Xeon), summing to 5 s.", "HSE06+SOC single point with band energies, 2 runs (14 atoms, 24 k-points, light settings): 2.5 min (bands at 18 k-points) and 4.8 min (bands at 12 k-points) on 16 vCPUs.", "BoltzTraP2, band interpolation and Boltzmann transport (14 atoms, 24 bands, 115 irreducible k-points): 9 s on 4 vCPUs (Intel Xeon).", "BoltzTraP2, band interpolation and search for valleys (14 atoms, 24 bands, 115 irreducible k-points): 4 s on 4 vCPUs (Intel Xeon).", "Together these used 2.5 vCPU-hours."]}}